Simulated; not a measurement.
{"molecule": "Ga(EtCp)", "what": "The cross section and rate for the ionisation of (ethylcyclopentadienyl)gallium by electrons, with its polarisability, in the gas", "formula": "C7H9Ga", "ligands": {"EtCp": "ethylcyclopentadienyl"}, "about": "Each species is calculated as one molecule in vacuum, in its lowest form found. Molecules are chosen to fill series, and some have never been made.", "series": ["The ions of M(EtCp), in the gas", "The ions of GaX, in the gas", "The ions of Ga(EtCp)Meₙ, in the gas"], "method": {"structure": "The lowest form found of the neutral, a singlet, from starts that the learned potential OrbMol-v2 proposed. It was relaxed in ωB97X-D3(BJ), in PySCF.", "cross_section": "The binary-encounter-Bethe (BEB) model of Kim and Rudd (Phys. Rev. A 50, 3954), a formula with no fitted constant, on the binding and kinetic energies of Hartree–Fock orbitals from PySCF 2.15.1. Those are in def2-TZVP. The level with the largest share (57%) of the orbital that ωB97X-D3(BJ)'s ion lacks is moved to ωB97M-V's vertical ionisation energy, as is any that lies above that, and the others keep Hartree–Fock's energies, which are often too deep. The rates depend strongly on those levels, so they're rougher than the peak. It's the total over all the ions that a collision gives, but leaves out excitation followed by autoionisation. Orbitals of like energies are listed together. Atoms beyond Ne have that basis uncontracted, and SBKJC core potentials, after Huo and Kim (Chem. Phys. Lett. 319, 576). Ionisation from those cores is left out.", "on_G₀W₀'s_levels": "The same sum, on ωB97X-D3(BJ)'s orbitals in that basis, with their binding energies from PySCF's G₀W₀ (density-fitted, by analytic continuation), and with no level moved. Each estimates a band of the photoelectron spectrum, without spin–orbit coupling, though beyond about 20 eV a real band often breaks up into satellites. Levels that DFT puts deeper than 40 eV only keep DFT's energies, and are marked so. A level's make-up is Löwdin's, in the free atoms' orbitals.", "dipole_and_polarisability": "ωB97M-V without its VV10 term, in PySCF, with all electrons in x2c-TZVPPall and diffuse functions. The polarisability is the electronic part alone, from the dipole in small static fields."}, "checks_against_measurements": ["On 13 measured peak cross sections of main-group molecules (etchants, CO2 and halides of Si, Ga, Ge and Sn), BEB on Hartree–Fock's levels is off by a mean of 1.54 Å² (20.6%), and it misses the limits that were set beforehand (20% in values, 50% in their differences, and 85% of those with the right sign). Its mean signed error is -9.8%, and its largest is 3.71 Å². Its differences between related molecules are 38% off, and 10 of the 11 that are clearly not zero have the right sign. On those 13, BEB on G₀W₀'s levels is off by 22.7%, and misses the limits too. On 7 more (alcohols, oxides of nitrogen and C2H2), which are too few to judge, the two are off by 12.5% and 20.6%, or 16.1% and 19.5% with a rough value for SiMe4.", "The rates, and the cross sections away from the peak, aren't checked.", "On 240 measured photoelectron bands up to 20 eV, of 50 small closed-shell molecules with no metal (matched in order), G₀W₀ is off by a mean of 0.24 eV (1.6%) and at most 1.0 eV, which passes the limit of 3% that was set beforehand. On 58 measured first bands of closed shells, many with heavy atoms, G₀W₀ is off by a mean of 0.15 eV (1.3%) and at most 0.5 eV, which passes the limit of 3% that was set beforehand. Radicals' aren't checked.", "On 16 measured polarisabilities (of hydrides, halides, three metallocenes and OsO4), ωB97M-V is off by a mean of 0.31 Å³ (3.6%), which passes the limit of 6% that was set beforehand, as do its trends. It had no case like this one, so this counts as unchecked."], "vertical_ionisation_energy_eV": {"ωB97M-V": 8.38, "PBE0-D3(BJ)": 8.34, "r²SCAN-D4": 8.32, "B2GP-PLYP-D3(BJ)": 8.46, "CCSD(T)": 8.49}, "Hartree–Fock_orbitals_[binding_eV,kinetic_eV,electrons]": [[8.5, 24.9, 2, "moved to the ionisation energy"], [8.7, 26.6, 2], [8.9, 28.7, 2], [13.0, 31.7, 2], [13.3, 35.5, 2], [14.0, 32.5, 2], [14.5, 34.3, 4], [15.0, 34.6, 2], [15.5, 28.2, 2], [16.5, 25.3, 4], [18.5, 30.3, 2], [19.7, 32.9, 2], [20.3, 35.1, 2], [23.0, 36.3, 2], [25.9, 43.5, 4], [28.6, 39.6, 2], [30.8, 345.3, 10], [32.3, 63.8, 2], [122.1, 166.7, 6], [178.1, 88.7, 2], [305.7, 435.9, 14]], "BEB_cross_section_Å²": {"10 eV": 0.878, "12 eV": 2.13, "15 eV": 4.02, "20 eV": 7.97, "30 eV": 13.7, "50 eV": 18.4, "70 eV": 19.3, "100 eV": 18.6, "200 eV": 14.8, "500 eV": 8.79, "1000 eV": 5.4}, "its_peak": {"eV": 72, "Å²": 19.3}, "BEB_rate_coefficient_for_Maxwellian_electrons_m³_per_s": {"kT = 2 eV": {"value": 1e-15, "with_the_methods'_highest_and_lowest_ionisation_energies": [1e-15, 1e-15]}, "kT = 3 eV": {"value": 6.2e-15, "with_the_methods'_highest_and_lowest_ionisation_energies": [6.1e-15, 6.3e-15]}, "kT = 5 eV": {"value": 3.2e-14, "with_the_methods'_highest_and_lowest_ionisation_energies": [3.2e-14, 3.3e-14]}, "kT = 10 eV": {"value": 1.5e-13, "with_the_methods'_highest_and_lowest_ionisation_energies": [1.5e-13, 1.5e-13]}}, "on_G₀W₀'s_levels": {"G₀W₀_levels_[binding_eV,kinetic_eV,electrons,make-up]": [[8.5, 32.5, 2, "82% C 2p"], [8.7, 31.1, 2, "88% C 2p"], [8.9, 24.6, 2, "64% Ga 4s, 20% C 2p"], [12.1, 32.7, 2, "59% C 2p, 39% H 1s"], [12.2, 36.5, 2, "73% C 2p, 25% H 1s"], [13.2, 34.3, 6, "75% C 2p, 21% H 1s"], [13.5, 35.8, 2, "70% C 2p, 27% H 1s"], [14.3, 30.2, 2, "70% C 2p, 22% H 1s"], [14.6, 24.7, 2, "74% C 2p"], [15.4, 26.4, 2, "62% C 2p, 31% H 1s"], [16.7, 31.8, 2, "64% C 2p, 21% H 1s"], [17.6, 32.9, 2, "53% C 2p, 25% H 1s"], [18.0, 35.8, 2, "52% C 2p, 23% C 2s"], [20.3, 37.9, 2, "38% C 2s, 31% C 2p"], [22.2, 53.5, 2, "51% C 2s, 27% C 2p"], [22.3, 62.7, 2, "51% C 2s, 28% C 2p"], [24.8, 66.3, 2, "54% C 2s"], [25.1, 340.6, 10, "96% Ga 3d"], [26.9, 41.5, 2, "62% C 2s, 24% C 2p"], [104.2, 165.6, 6, "100% Ga 3p", "DFT's"], [155.1, 87.9, 2, "100% Ga 3s", "DFT's"], [279.6, 435.5, 14, "99% C 1s", "DFT's"]], "BEB_cross_section_Å²": {"10 eV": 0.77, "12 eV": 1.94, "15 eV": 4.37, "20 eV": 9.01, "30 eV": 15.5, "50 eV": 20.5, "70 eV": 21.4, "100 eV": 20.6, "200 eV": 16.3, "500 eV": 9.71, "1000 eV": 5.97}, "its_peak": {"eV": 70, "Å²": 21.4}, "BEB_rate_coefficient_for_Maxwellian_electrons_m³_per_s": {"kT = 2 eV": 1e-15, "kT = 3 eV": 6.4e-15, "kT = 5 eV": 3.5e-14, "kT = 10 eV": 1.6e-13}, "agreement": "Its first level, at 8.50 eV, is 1% above ωB97M-V's vertical ionisation energy. Its peak is 11% above that on Hartree–Fock's levels, and its rate at kT = 3 eV is 3% above theirs."}, "in_ωB97M-V": {"dipole_moment_D": 0.34, "mean_polarisability_Å³": 16.8}, "atoms_in_ωB97X-D3(BJ)_Å": "Ga 0.000 0.000 0.000; C -1.066 2.138 0.135; C -2.100 1.162 0.090; C -3.143 0.916 1.150; C -4.381 1.800 0.962; C -2.018 0.520 -1.177; C -0.944 1.099 -1.908; C -0.355 2.101 -1.096; H -0.861 2.803 0.975; H -3.440 -0.146 1.132; H -2.704 1.100 2.144; H -4.852 1.614 -0.016; H -4.111 2.867 1.003; H -5.132 1.607 1.746; H -2.674 -0.280 -1.525; H -0.625 0.816 -2.912; H 0.498 2.726 -1.364", "run_times": ["ωB97X-D3(BJ) relaxations of a neutral species, with its vibrations, and its single points in four functionals and with spin–orbit coupling, and its ions at that structure, its Hartree–Fock orbitals and its dipole in small fields, in PySCF (17 atoms): 827 s on 8 vCPUs (AMD EPYC).", "ωB97X-D3(BJ) single points of a neutral and its cation, with the neutral's Hartree–Fock orbitals and G0W0 levels, in PySCF (17 atoms): 156 s on 8 vCPUs (AMD EPYC)."]}